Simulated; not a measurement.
{"material": "amorphous SiO₂/largely crystalline HfO₂ with an oxide layer of 50% In and 50% Mo", "family": "dipole layers between amorphous silica and largely crystalline hafnia", "design": {"dopant": "Mo", "codopant": "In", "share": 50}, "added_cations_1e14_per_cm2": {"In": 3.63, "Mo": 3.63}, "method": "Learned potentials made this structure. NEP89 quenched the two films, and PET-MAD relaxed them, and then, with every mass set to 25 u, melted the middle of the stack at 5000 K, held it at 3200 K for 4.5 ps, cooled it to 1400 K in 9 ps and then to 100 K, and relaxed it. r²SCAN at 500 eV (PAW, Γ point, dipole correction) then relaxed it for up to 12 steps, towards 0.12 eV/Å. Atoms tagged 0 stayed where the potentials put them, and those tagged 2 moved as one body. The undoped stacks' and crystalline oxides' values were calculated beforehand in the DFT code, with the same PAW files. A threshold shift is the vacuum step of a blank, which is the same stack with a layer of HfO₂, less this stack's.", "check_against_measurements": "This method missed its check: for six elements, differences between mean shifts were 0.32 V off, where 0.25 was allowed and predicting no change gives 0.44. That supports a large change's direction, and not its size. The other quantities are unchecked. No measured shift was compared for In. No measured shift was compared for Mo.", "limits": "There is no silicon channel, gate metal or fixed charge, and the layer was put at the interface by hand. The potentials have no explicit long-range electrostatics. PET-MAD's energies favour large dipoles more than r²SCAN's do, so it probably exaggerates differences between layers. The slab's free faces can set its gap. The melt's height is fixed by an assumed volume for each oxide, which the added thickness mostly repeats.", "note": "This is one small glass. Its step scatters from glass to glass by 0.6 to 1.2 V, depending on the layer, so only the mean of many is a prediction. A state's shares are as the DFT code divides it among the atoms, and another division would give other shares.", "zero_of_the_shifts": "The blank only adds HfO₂ to HfO₂, which should shift nothing, yet its vacuum step lies 0.26 ± 0.05 V from that of the stack with no layer, for an unknown cause. So the zero of these shifts is unsure by about that much, and those from the blank were mostly more negative than the measured ones. This layer's mean shift is negative from the blank and positive from the stack with no layer, so the calculation doesn't show which way it moves a threshold.", "threshold_shift_of_all_cells_V": {"mean": -0.236, "standard_error": 0.079, "cells": 126, "mean_from_the_stack_with_no_layer": 0.022}, "r2SCAN": {"vacuum_step_hafnia_less_silica_eV": -1.961, "slab_gap_eV": 2.728, "highest_filled_state_shares": {"O": 0.95, "Si": 0.04, "Hf": 0.0, "In": 0.01, "Mo": 0.0}, "lowest_empty_state_shares": {"O": 0.39, "Si": 0.0, "Hf": 0.03, "In": 0.0, "Mo": 0.57}, "threshold_shift_V": 0.461, "largest_force_left_eV_per_angstrom": 1.709, "dopants": {"In": {"effective_coordination_number": 4.28, "oxygen_bond_angstrom": 2.066, "share_of_its_oxygens_on_Si": 0.56, "share_of_its_oxygens_on_Hf": 0.31}, "Mo": {"effective_coordination_number": 4.05, "oxygen_bond_angstrom": 1.777, "share_of_its_oxygens_on_Si": 0.24, "share_of_its_oxygens_on_Hf": 0.35}}, "Si_O_Si_bridges": 41, "oxygens_on_one_Si": 14, "O_O_bonds": 0}, "structure_from_the_learned_potentials": {"cell_angstrom": [10.5, 10.5, 30.0], "elements": "O Si O O O O Si O O O Si O O O Si O O Si O Si O Si O O O Si O Si Si O Si Si O O O O Si O O O O O Si O O O O O Si Si Si Si O O O O O O O O Si O O Si Si Si O O Si O Si O O Hf O Hf Hf Hf Hf O Hf O Hf Hf O O Hf O Hf O Hf O Hf O O Hf O O O Hf O Hf O O O O O O O O O O Hf O O O O O O O O O O O Hf Hf Hf O Hf O O Hf O O O O Hf O Hf O Hf O O O In O O O O O O O In O O Mo O O Mo O O In In O O O O Mo O Mo", "tags": "01010000100110100100010101110100001000111101111011010101101111101001001111221122122112121211222211111221222112212122211112221221111212111222212111111111111111111111111111", "positions_angstrom": [[2.121, 7.28, 5.249], [7.149, 8.376, 9.703], [10.264, 1.556, 7.984], [7.415, 0.009, 12.462], [2.691, 8.242, 7.739], [8.355, 8.876, 6.804], [4.831, 10.38, 6.133], [0.05, 10.174, 6.024], [7.374, 8.398, 14.4], [6.27, 8.581, 8.372], [0.687, 0.964, 6.761], [2.066, 0.415, 12.158], [1.604, 2.379, 9.736], [10.127, 7.461, 5.621], [4.578, 7.923, 11.355], [0.096, 8.623, 8.036], [5.405, 4.219, 6.399], [4.522, 5.231, 10.0], [1.073, 3.748, 7.589], [0.381, 2.865, 8.744], [3.674, 9.359, 5.555], [10.064, 4.058, 11.35], [3.021, 3.514, 5.726], [0.555, 9.46, 13.869], [0.8, 4.905, 5.266], [9.532, 2.497, 13.771], [9.024, 8.373, 12.13], [6.104, 0.825, 12.919], [0.868, 6.426, 5.833], [0.47, 4.389, 17.509], [1.425, 3.586, 6.014], [3.498, 0.993, 8.356], [4.831, 1.484, 5.659], [4.603, 10.494, 7.726], [6.078, 8.323, 10.926], [6.742, 6.724, 6.642], [9.913, 8.779, 6.574], [4.023, 2.496, 7.958], [3.568, 0.748, 9.945], [3.124, 4.443, 9.821], [0.382, 1.596, 13.76], [8.115, 9.671, 10.066], [6.857, 8.356, 6.886], [8.358, 1.692, 14.53], [3.402, 8.966, 11.102], [9.871, 3.66, 9.748], [8.079, 7.098, 9.525], [1.055, 6.288, 7.452], [4.968, 3.427, 12.307], [8.61, 9.882, 11.588], [1.317, 7.613, 8.342], [0.646, 0.234, 12.892], [0.813, 2.128, 5.611], [9.212, 3.03, 12.298], [2.126, 0.716, 7.503], [4.722, 0.199, 12.363], [3.526, 2.794, 11.784], [6.137, 9.443, 5.89], [9.59, 5.513, 11.739], [1.198, 7.303, 9.905], [3.432, 0.048, 11.395], [1.168, 3.949, 11.688], [4.794, 3.968, 13.814], [5.452, 5.758, 7.013], [8.975, 6.94, 17.136], [3.242, 7.932, 6.221], [4.287, 6.706, 6.406], [4.073, 6.636, 10.603], [4.372, 2.923, 6.415], [5.309, 5.519, 8.619], [2.377, 3.371, 10.78], [9.971, 0.243, 11.738], [4.219, 10.426, 21.111], [8.051, 3.799, 18.647], [2.554, 3.417, 22.729], [4.305, 4.831, 23.215], [4.099, 4.103, 19.28], [9.685, 1.062, 20.578], [4.304, 10.078, 23.229], [6.059, 5.943, 22.935], [6.084, 6.471, 20.69], [9.553, 3.413, 22.733], [0.804, 4.828, 23.215], [2.5, 6.662, 20.782], [4.404, 2.445, 20.546], [2.554, 0.691, 22.933], [9.422, 6.476, 20.729], [4.303, 8.704, 24.701], [0.635, 8.898, 19.179], [7.8, 3.456, 24.688], [4.307, 9.057, 19.497], [5.589, 2.065, 16.701], [9.555, 2.162, 24.317], [2.554, 8.665, 22.745], [4.301, 3.459, 24.686], [0.805, 10.077, 23.229], [2.928, 0.3, 18.928], [6.158, 5.043, 19.21], [9.485, 4.999, 19.456], [0.763, 3.891, 19.58], [5.992, 10.315, 19.25], [7.806, 4.829, 23.219], [0.804, 6.263, 24.746], [7.741, 5.381, 21.245], [4.305, 1.02, 24.746], [6.051, 3.419, 22.731], [6.052, 8.666, 22.746], [0.829, 5.175, 21.169], [7.003, 2.528, 19.72], [0.805, 1.019, 24.747], [0.807, 3.457, 24.686], [0.623, 7.625, 20.764], [2.555, 7.41, 24.325], [4.329, 5.184, 21.068], [7.81, 6.263, 24.749], [9.554, 0.686, 22.938], [6.056, 0.691, 22.935], [4.336, 7.647, 20.954], [7.555, 0.118, 16.993], [4.062, 9.27, 17.177], [0.888, 10.337, 20.809], [9.556, 5.941, 22.931], [9.552, 8.662, 22.744], [4.304, 6.264, 24.745], [6.042, 1.214, 20.747], [7.803, 10.076, 23.231], [6.055, 2.167, 24.316], [2.243, 3.742, 15.42], [2.624, 1.437, 20.663], [7.857, 0.288, 21.16], [7.753, 8.034, 17.194], [2.555, 2.167, 24.315], [5.732, 7.693, 18.869], [2.553, 5.943, 22.93], [9.62, 2.524, 19.206], [0.684, 1.761, 16.724], [7.598, 9.165, 18.804], [7.805, 1.018, 24.751], [9.556, 7.409, 24.325], [0.805, 8.704, 24.701], [6.056, 7.412, 24.326], [2.489, 5.348, 19.279], [7.8, 8.703, 24.702], [4.539, 4.499, 17.318], [4.241, 3.278, 15.623], [4.752, 7.672, 12.973], [1.212, 9.539, 17.167], [3.132, 1.107, 15.895], [7.848, 7.758, 20.301], [6.147, 2.313, 12.303], [9.927, 3.733, 14.796], [8.049, 2.851, 16.86], [5.987, 6.155, 17.391], [2.525, 8.136, 19.239], [9.895, 7.408, 18.458], [6.165, 7.152, 14.041], [9.413, 10.085, 19.133], [2.462, 2.824, 19.079], [2.762, 10.431, 17.111], [5.352, 6.696, 15.565], [7.037, 5.853, 13.432], [9.507, 8.2, 14.177], [9.804, 7.097, 10.553], [5.404, 4.493, 11.15], [8.072, 5.567, 17.34], [0.84, 2.326, 20.981], [9.792, 7.002, 15.765], [0.678, 3.35, 16.103], [6.013, 0.844, 14.546], [7.134, 1.478, 16.015]]}, "structure_after_r2SCAN": {"cell_angstrom": [10.5, 10.5, 30.0], "elements": "O Si O O O O Si O O O Si O O O Si O O Si O Si O Si O O O Si O Si Si O Si Si O O O O Si O O O O O Si O O O O O Si Si Si Si O O O O O O O O Si O O Si Si Si O O Si O Si O O Hf O Hf Hf Hf Hf O Hf O Hf Hf O O Hf O Hf O Hf O Hf O O Hf O O O Hf O Hf O O O O O O O O O O Hf O O O O O O O O O O O Hf Hf Hf O Hf O O Hf O O O O Hf O Hf O Hf O O O In O O O O O O O In O O Mo O O Mo O O In In O O O O Mo O Mo", "tags": "01010000100110100100010101110100001000111101111011010101101111101001001111221122122112121211222211111221222112212122211112221221111212111222212111111111111111111111111111", "positions_angstrom": [[2.121, 7.28, 5.249], [7.105, 8.514, 9.729], [10.264, 1.556, 7.984], [7.453, 0.287, 12.441], [2.691, 8.242, 7.739], [8.355, 8.876, 6.804], [4.831, 10.38, 6.133], [0.05, 10.174, 6.024], [7.302, 8.172, 14.254], [6.27, 8.581, 8.372], [0.687, 0.964, 6.761], [2.081, 0.604, 12.167], [1.618, 2.425, 9.746], [10.127, 7.461, 5.621], [4.559, 7.989, 11.327], [0.096, 8.623, 8.036], [5.405, 4.219, 6.399], [4.45, 5.367, 9.952], [1.073, 3.748, 7.589], [0.381, 2.865, 8.744], [3.674, 9.359, 5.555], [10.051, 4.172, 11.312], [3.021, 3.514, 5.726], [0.515, 9.612, 13.778], [0.8, 4.905, 5.266], [9.572, 2.721, 13.778], [8.99, 8.577, 12.078], [6.107, 1.04, 12.945], [0.868, 6.426, 5.833], [0.255, 4.844, 17.52], [1.425, 3.586, 6.014], [3.498, 0.993, 8.356], [4.831, 1.484, 5.659], [4.603, 10.494, 7.726], [6.009, 8.539, 10.93], [6.742, 6.724, 6.642], [9.913, 8.779, 6.574], [4.023, 2.496, 7.958], [3.571, 0.733, 9.949], [3.056, 4.567, 9.82], [0.349, 1.734, 13.738], [8.044, 9.845, 10.031], [6.857, 8.356, 6.886], [8.367, 2.008, 14.582], [3.376, 9.04, 11.356], [9.881, 3.69, 9.737], [8.032, 7.228, 9.627], [1.055, 6.288, 7.452], [4.91, 3.677, 12.303], [8.596, 10.098, 11.53], [1.317, 7.613, 8.342], [0.631, 0.404, 12.832], [0.813, 2.128, 5.611], [9.186, 3.206, 12.311], [2.126, 0.716, 7.503], [4.767, 0.388, 12.337], [3.525, 2.952, 11.787], [6.137, 9.443, 5.89], [9.638, 5.654, 11.681], [1.224, 7.342, 9.912], [3.44, 0.139, 11.445], [1.141, 4.006, 11.691], [4.707, 4.488, 13.669], [5.452, 5.758, 7.013], [8.812, 7.382, 17.139], [3.242, 7.932, 6.221], [4.287, 6.706, 6.406], [4.036, 6.842, 10.392], [4.372, 2.923, 6.415], [5.309, 5.519, 8.619], [2.352, 3.465, 10.772], [9.991, 0.415, 11.635], [4.048, 11.053, 21.14], [7.966, 4.236, 18.539], [2.386, 4.08, 22.776], [4.136, 5.494, 23.262], [3.936, 4.728, 19.406], [9.553, 1.619, 20.613], [4.136, 10.742, 23.275], [5.89, 6.606, 22.981], [5.925, 7.11, 20.746], [9.385, 4.077, 22.78], [0.636, 5.492, 23.262], [2.322, 7.291, 20.828], [4.246, 3.059, 20.629], [2.386, 1.354, 22.979], [9.233, 7.029, 20.728], [4.135, 9.368, 24.747], [0.424, 9.448, 19.178], [7.632, 4.119, 24.734], [4.129, 9.667, 19.504], [5.542, 2.682, 16.365], [9.387, 2.826, 24.364], [2.385, 9.328, 22.792], [4.132, 4.122, 24.732], [0.637, 10.74, 23.275], [2.846, 0.943, 18.881], [5.939, 5.704, 19.31], [9.283, 5.505, 19.498], [0.593, 4.473, 19.646], [5.869, 10.848, 19.324], [7.638, 5.492, 23.265], [0.636, 6.926, 24.792], [7.567, 6.006, 21.305], [4.137, 1.683, 24.792], [5.883, 4.082, 22.778], [5.884, 9.33, 22.792], [0.638, 5.788, 21.214], [6.73, 3.099, 19.542], [0.637, 1.682, 24.793], [0.639, 4.121, 24.732], [0.405, 8.22, 20.799], [2.386, 8.073, 24.371], [4.127, 5.825, 21.153], [7.642, 6.926, 24.795], [9.386, 1.349, 22.984], [5.888, 1.355, 22.981], [4.183, 8.278, 20.974], [7.36, 0.591, 17.062], [3.89, 9.702, 17.263], [0.772, 10.947, 20.77], [9.387, 6.604, 22.977], [9.384, 9.326, 22.79], [4.136, 6.928, 24.791], [5.882, 1.812, 20.73], [7.635, 10.74, 23.277], [5.886, 2.83, 24.362], [2.243, 4.23, 15.556], [2.464, 2.023, 20.662], [7.701, 1.032, 21.233], [7.545, 8.441, 17.143], [2.387, 2.831, 24.361], [5.562, 8.295, 18.848], [2.385, 6.607, 22.976], [9.476, 3.038, 19.223], [0.75, 2.196, 16.843], [7.408, 9.686, 18.729], [7.636, 1.681, 24.797], [9.388, 8.073, 24.371], [0.636, 9.368, 24.747], [5.888, 8.075, 24.373], [2.302, 5.958, 19.342], [7.632, 9.366, 24.748], [4.377, 5.104, 17.449], [4.314, 4.206, 15.61], [4.803, 7.428, 12.831], [1.026, 9.986, 17.233], [2.969, 1.314, 15.728], [7.662, 8.344, 20.31], [6.082, 2.582, 12.464], [10.032, 3.962, 14.761], [8.035, 3.225, 16.82], [5.853, 6.739, 17.438], [2.328, 8.758, 19.345], [9.657, 7.929, 18.479], [6.215, 6.853, 13.865], [9.193, 10.607, 19.21], [2.302, 3.437, 19.164], [2.594, 10.885, 17.104], [5.497, 6.443, 15.51], [7.194, 5.626, 13.287], [9.45, 8.396, 14.112], [9.812, 7.26, 10.522], [5.357, 4.69, 11.115], [7.919, 6.001, 17.338], [0.669, 2.926, 21.048], [9.695, 7.392, 15.812], [0.68, 3.768, 16.182], [6.093, 0.978, 14.567], [7.062, 1.894, 15.958]]}, "run_times": ["melt and quench of 2 cells with the learned potential PET-MAD, 64 runs (170 atoms): 1,964 to 9,350 s each on 4 vCPUs (AMD EPYC, Intel Xeon).", "r²SCAN relaxation, 128 runs (170 atoms): 116 to 1,309 s each on 16 vCPUs (AMD EPYC, Intel Xeon).", "HSE06 single point, 4 runs (170 atoms): 805 to 995 s each on 16 vCPUs (Intel Xeon)."]}